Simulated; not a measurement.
{"formula": "ZrP", "space_group": "P6_3/mmc", "property": "surface energy and work function", "of": {"face": "(1 0 -1 0)", "termination": "P (out of Zr2P), with 2 Zr (out of Zr2P) at 1.07 Å and 2 P at 2.14 Å beneath it as cut"}, "method": {"name": "r²SCAN on a slab", "program": "dft", "known_error": "In our r²SCAN tests, work functions were 0.2 eV too low on average and up to 0.7 (37 faces of 16 crystals), and five elements' mean surface energies within 21% of measurement; compounds' are untested."}, "notes": ["The surface stress is rough: in our test on one face of a metal, it went from 0.8 to 1.9 N/m with the mesh and the thickness.", "The cut isn't flat, but goes round some atoms.", "The cut breaks 25.8 Zr–Zr (3.62 to 3.71 Å) and 17.2 Zr–P (2.59 to 2.72 Å) bonds per nm², for the two new faces together.", "The slab is bare and stoichiometric. A learned potential (PET-OMat) chose its cut and starting positions, from which r²SCAN relaxed it. A reconstruction may have been missed, and no other thickness was tried."], "caution": "The crystal's structure or ground state is in some doubt; see the notes after the results.", "values": {"surface_energy_J_per_m2": 1.37, "work_function_eV": 4.05, "tensile_surface_stress_averaged_over_directions_N_per_m": 0.7, "outer_atoms_move_out_from_slab_middle_A": {"P": -0.2}}, "structure": {"cell": {"a": 3.71, "c": 12.558}, "sites": [["Zr", "4f", "1/3", "2/3", 0.616], ["P", "2a", 0, 0, 0], ["P", "2c", "1/3", "2/3", 0.25]], "relaxed_in": "r²SCAN", "starting_structure": "a calculated one from the Materials Project", "slab": {"atoms": 32, "thickness_A": 12.9, "surface_cell": {"a": 3.71, "b": 12.56, "gamma": 90.0}}}, "ground_state": {"method": "r²SCAN", "program": "dft", "energy_above_hull_meV_per_atom": 0, "magnetic_order": "none"}, "notes_on_the_results": {"notes": ["The remaining notes are on the crystal's structure and ground state.", "Learned potentials relaxed some other structures of this formula and put them higher, and DFT didn't calculate them, so one may still be lower."]}, "run_times": {"this_property": ["The learned potential PET-OMat, first guess at the structure, which DFT may not use (8 atoms): 11 s on 4 vCPUs (AMD EPYC).", "The learned potential PET-OMat, screening and relaxations of candidate slabs, 3 runs (at most 112 atoms): from 16 s (1 face) to 2.0 min (13 faces) on 16 vCPUs, summing to 3.0 min.", "r²SCAN relaxation in a fixed cell, 4 runs (cell with vacuum): from 23 s (16 atoms, 60 k-points, 5 steps) to 97 s (32 atoms, 30 k-points, 6 steps) on 16 vCPUs (AMD EPYC), summing to 3.6 min.", "r²SCAN single point, 6 runs: from 15 s (16 atoms, 810 k-points) to 1.8 min (64 atoms, 40 k-points, cell with vacuum) on 16 vCPUs (AMD EPYC), summing to 4.8 min.", "r²SCAN single point, 2 runs (8 atoms, 1,575 k-points): 52 to 85 s each on 4 vCPUs (AMD EPYC).", "Together these used 3.2 vCPU-hours.", "These runs were for 4 cuts of its faces together."]}}